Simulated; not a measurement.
{"formula": "Mn2(TeO3)Br2", "space_group": "P2_1/m", "property": "magnetic ground state among collinear orders", "method": {"name": "r²SCAN+U+rVV10 (U = 1.7 eV on Mn)", "program": "dft", "known_error": "On oxides and halides with a U in our tests, it told rightly whether a magnet has a net moment or is an antiferromagnet in 158 of 184, missed measured ordered moments by 0.3 μB on average, and gave an order to 10 of 11 that really have none. Its competing phases and elements may have used any of our builds. Put on one zero, their energies agreed within 0.13 meV per atom in nine of ten, but about one magnetic run in fifty ended in another state."}, "notes": ["The moments are spins alone, and a site's is that within a sphere whose radius is about 0.4 of its atom's shortest bond.", "A label such as Mn1 counts that element's sites, in the structure's order.", "The values with spin–orbit coupling rest on a further run, with no atom moved and the spins started along c. All the others leave it out.", "In our tests on oxides of divalent Mn or Ni, the gap in r²SCAN with a U was mostly too narrow, by up to 1.8 eV."], "caution": "Some of these results are doubtful; see the notes after them.", "values": {"magnetic_order": "antiferromagnetic", "kind_of_order_is_decided_in_this_method": true, "net_moment_μB_per_formula_unit": 0.0, "site_moments_μB": {"Mn1": [4.2, -4.2], "Mn2": [4.13, -4.13], "Br2": [0.05, -0.05]}, "with_spin_orbit": {"sizes_of_spin_moments_μB": {"Mn": 4.17}}, "without_it_on_the_same_k_points": {"sizes_of_spin_moments_μB": {"Mn": 4.17}}, "list_of_orders": [{"order": "the ground state's order (spins opposed in all of the Mn1–Mn2 pairs at 3.13 Å, none at 4.10 Å, all of the Mn2–Mn2 pairs at 4.87 Å, all at 5.44 Å and all at 6.19 Å)", "energy_meV_per_magnetic_atom": -23}, {"order": "spins opposed in all of the Mn1–Mn2 pairs at 3.13 Å, none at 4.10 Å, all of the Mn2–Mn2 pairs at 4.87 Å, all at 5.44 Å and none at 6.19 Å", "energy_meV_per_magnetic_atom": -22}, {"order": "spins opposed in half of the Mn1–Mn2 pairs at 3.13 Å, half at 4.10 Å, all of the Mn2–Mn2 pairs at 4.87 Å, all at 5.44 Å and all at 6.19 Å", "energy_meV_per_magnetic_atom": -21}, {"order": "parallel spins", "energy_meV_per_magnetic_atom": 0}]}, "structure": {"cell": {"a": 5.418, "b": 6.863, "c": 8.382, "beta": 106.15}, "sites": [["Mn", "2a", 0, 0, 0], ["Mn", "2e", 0.2862, 0.25, 0.7995], ["O", "2e", 0.2646, 0.25, 0.0732], ["O", "4f", 0.2647, 0.546, 0.8555], ["Te", "2e", 0.5969, 0.25, 0.242], ["Br", "2e", 0.1589, 0.25, 0.4773], ["Br", "2e", 0.754, 0.25, 0.7589]], "relaxed_in": "r²SCAN+U+rVV10 (U = 1.7 eV on Mn)", "starting_structure": "a guess, made by putting other elements into another crystal's structure, and relaxing or resizing it with learned potentials"}, "ground_state": {"method": "r²SCAN+U+rVV10", "program": "dft", "energy_above_hull_meV_per_atom": 11}, "notes_on_the_results": {"notes": ["By their coarse meshes of k-points, the list's energies can be several meV off.", "Spins are opposed in all of the Mn1–Mn2 pairs at 3.10 Å and in none of the Mn1–Mn1 pairs at 3.43 Å. The pairs that Br bridges at over 140° are Mn–Br–Mn at 5.42 Å (166°), all opposed.", "This is the lowest state found from 15 collinear starts. The list's distances and energies, per Mn, are from rougher runs with fewer k-points, on the structure relaxed from parallel spins. With the two compared states relaxed and with the full k-points, this state lies 24 meV per Mn below parallel spins. The list leaves out further states, from −20 up."]}}